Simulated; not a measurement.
{"formula": "Ba3SrPt", "space_group": "C2/m", "property": "Bader charges", "method": {"name": "r²SCAN+rVV10, with Bader's analysis of the density", "program": "our DFT code", "known_error": "In our tests on over 100 crystals, our DFT code's and VASP's mean charges of an element differed by 0.01 e in the median, and by about 0.3 e at most, in perchlorates, where our DFT code's match a calculation with all the electrons."}, "notes": ["Sites are numbered by element in the order of the structure's list, and are given only where an element's atoms differ by 0.05 e or more.", "A Bader charge is not an oxidation state: in a salt it's usually smaller, and in an alloy it also counts how the atoms share the space.", "Our own script averages the atoms' charges, and gives any maximum of the density on a bond between two like atoms of a non-metal or metalloid to those atoms.", "Electrons between the atoms, as in an electride, count as an atom's unless the density has a maximum there.", "The values leave out spin–orbit coupling.", "The remaining notes are on the crystal's structure and ground state.", "r²SCAN+rVV10 can give a metal moments that are too large, or that the real one lacks, and can choose the wrong order."], "caution": "The crystal's structure or ground state is in some doubt; see the notes after the results.", "structure": {"cell": {"a": 15.127, "b": 9.167, "c": 7.597, "beta": 105.23}, "sites": [["Ba", "4i", 0.1319, 0, 0.7563], ["Ba", "8j", 0.1127, 0.252, 0.2314], ["Sr", "4i", 0.3749, 0, 0.2504], ["Pt", "2a", 0, 0, 0], ["Pt", "2b", 0, 0.5, 0]], "relaxed_in": "r²SCAN+rVV10", "starting_structure": "a calculated one from the Alexandria database"}, "values": {"mean_charges_e": {"Ba": 0.68, "Sr": 0.03, "Pt": -2.06}, "charges_of_unlike_sites_e": {"Ba1": 0.47, "Ba2": 0.78, "Pt1": -1.96, "Pt2": -2.17}, "mean_basin_volumes_Å3": {"Ba": 48.1, "Sr": 62.6, "Pt": 47.2}}, "ground_state": {"method": "r²SCAN+rVV10", "program": "our DFT code", "energy_above_hull_meV_per_atom": 0, "magnetic_order": "ferromagnetic", "kind_of_order_is_decided_in_this_method": false}, "notes_on_the_results": {"notes": ["The remaining notes are on the crystal's structure and ground state.", "The crystal's relaxation moved far from the starting structure.", "The magnetic order is undecided, since no order with opposed spins was tried."]}, "run_times": {"this_property": ["Our DFT code, r²SCAN+rVV10 single point with Bader charges (10 atoms, 168 k-points, spin-polarised): 1.9 min on 16 vCPUs (AMD EPYC)."]}}